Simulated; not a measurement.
{"formula": "Ag3AuF12", "space_group": "P-1", "property": "surface energy and work function", "of": {"face": "(0 0 1)", "terminations": ["half a plane of F, with F at 0.29 Å and F at 1.14 Å beneath it as cut", "half a plane of F, with F at 1.39 Å and F at 1.48 Å beneath it as cut"]}, "method": {"name": "r²SCAN on a slab", "program": "dft", "known_error": "In our r²SCAN tests on four faces of Fe and Ni, work functions were 0.25 to 1.0 eV too low, and Fe's mean surface energy matched measurement; other magnets' are untested."}, "notes": ["The slab was started in the crystal's magnetic order, and no other was tried at the face.", "The surface stress is rough: in our test on one face of a metal, it went from 0.8 to 1.9 N/m with the mesh and the thickness.", "The moments are sizes, for each element's outermost atoms, however deep those lie. Each is within a sphere whose radius is about 0.4 of its atom's shortest bond, so a change in that bond at the face changes the value by that alone.", "The cut leaves half of one plane on each side, and a face that ends in a whole plane can have very different values.", "The slab's two sides differ, so its energy and stress are their means, and any pair of numbers is in the order of the terminations.", "The slab is bare and stoichiometric. A learned potential (PET-OMat) chose its cut and starting positions, from which r²SCAN relaxed it, with its middle held. A reconstruction may have been missed, and no other thickness was tried.", "The values leave out spin–orbit coupling.", "The remaining notes are on the crystal's structure and ground state.", "Without a U, r²SCAN can turn an insulating oxide or halide with moments into a metal.", "r²SCAN can give a metal moments that are too large, or that the real one lacks, and can choose the wrong order."], "caution": "Some of these results are doubtful; see the notes after them.", "values": {"mean_surface_energy_J_per_m2": 0.3, "work_function_eV": [8.94, 7.89], "mean_tensile_surface_stress_averaged_over_directions_N_per_m": 0.3, "outer_atoms_move_out_from_slab_middle_A": [{"F": -0.23}, {"F": -0.27}], "moment_within_spheres_of_topmost_atoms_μB": [{"Ag": 0.1}, {"Ag": 0.1}], "their_moment_within_spheres_in_the_crystal_μB": [{"Ag": 0.35}, {"Ag": {"least": 0, "greatest": 0.38}}]}, "structure": {"cell": {"a": 5.248, "b": 5.722, "c": 7.834, "alpha": 79.6, "beta": 85.96, "gamma": 87.26}, "sites": [["Ag", "1a", 0, 0, 0], ["Ag", "1b", 0, 0, 0.5], ["Ag", "1e", 0.5, 0.5, 0], ["Au", "1h", 0.5, 0.5, 0.5], ["F", "2i", 0.1063, 0.0031, 0.746], ["F", "2i", 0.1812, 0.6596, 0.0733], ["F", "2i", 0.2272, 0.3475, 0.4152], ["F", "2i", 0.3428, 0.1962, 0.0611], ["F", "2i", 0.2936, 0.5211, 0.7079], ["F", "2i", 0.3629, 0.8093, 0.4026]], "relaxed_in": "r²SCAN", "starting_structure": "a guess, made by putting other elements into another crystal's structure, and relaxing or resizing it with learned potentials", "slab": {"atoms": 64, "thickness_A": 15.4, "surface_cell": {"a": 5.25, "b": 11.44, "gamma": 87.3}}}, "ground_state": {"method": "r²SCAN", "program": "dft", "energy_above_hull_meV_per_atom": 0, "magnetic_order": "ferrimagnetic", "kind_of_order_is_decided_in_this_method": false}, "notes_on_the_results": {"notes": ["The atoms of so soft a crystal can stay where the learned potential left them, with forces under the limit, so the outer atoms' moves are unsure.", "The cut breaks 3.3 Ag–F (2.03 to 2.05 Å) bonds per nm², besides 3.3 Ag–F (2.58 Å) contacts, for the two new faces together.", "Another cut of this face gives 0.27 J/m², as the mean of its two sides."]}, "run_times": {"this_property": ["The learned potential PET-OMat, first guess at the structure, which DFT may not use (16 atoms): 12 s on 4 vCPUs (AMD EPYC).", "The learned potential PET-OMat, screening and relaxations of candidate slabs, 4 runs: from 2.5 min (at most 96 atoms, 1 face) to 12 min (at most 96 atoms, 14 faces) on 16 vCPUs (AMD EPYC), summing to 22 min.", "r²SCAN relaxation in a fixed cell, 7 runs (spin-polarised, cell with vacuum): from 2.9 min (32 atoms, 35 k-points, 8 steps) to 15 min (64 atoms, 28 k-points, 9 steps) on 16 vCPUs (AMD EPYC), summing to 41 min.", "r²SCAN single point, 11 runs (spin-polarised): from 80 s (16 atoms, 882 k-points) to 6.4 min (64 atoms, 55 k-points, cell with vacuum) on 16 vCPUs, summing to 39 min.", "r²SCAN single point with band energies, 2 runs (spin-polarised, cell with vacuum): 3.7 min (32 atoms, 77 k-points, bands at 29 k-points) and 7.4 min (64 atoms, 36 k-points, bands at 14 k-points) on 16 vCPUs (AMD EPYC).", "Together these used 30 vCPU-hours.", "These runs were for 6 cuts of its faces together."]}}